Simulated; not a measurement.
{"material": "amorphous B₀.₇Si₀.₃O₁.₆₅ on GaN", "family": "amorphous insulators on GaN and silicon carbide", "design": {"channel": "GaN", "host": "B", "guest": "Si", "share": 0.3, "nitrogen": 0}, "what": "one cell of amorphous B₀.₇Si₀.₃O₁.₆₅", "formula": "B32O76Si14", "method": "Quenched from the melt with the learned potential PET-MAD, which also gave the vibrations, and relaxed with its cell in r²SCAN (our DFT code). The gap with vibrations is from one snapshot, so its difference from the gap at rest is noisy. A gap is at Γ. It passes over one filled level for every 20 anions, and up to as many empty ones that are spread over fewer than ten atoms. The optical permittivity is from r²SCAN in VASP.", "check_against_measurements": {"summary": "Barriers for holes were compared with 18 photoemission values from three groups, mostly of simple oxides on GaN. A change of insulator within one group's values was 0.63 eV off, against 1.03 eV for predicting no change, but among the metal oxides alone it was hardly better than predicting no change. Barriers for electrons failed the same check (1.6 eV off, no better than no change), and oxynitrides, the interface's own dipole and the other properties are unchecked.", "properties": {"barrier for holes": {"bar": "missed, with an error in a change of 0.63 eV, where 0.5 was allowed and predicting no change gives 1.03", "least_change_taken_as_resolved": "0.65 eV"}}, "failed": {"barrier for electrons": "an error in a change of 1.63 eV, against a bar of 0.50 and 1.60 for predicting no change"}}, "known_limit": "Against 12 measured cases on GaN and SiC, ten of this method's conduction edges were within about 0.8 eV, as often high as low. MgO's was about 3 eV too low, and that of an oxide of Al and Ti 1.5 eV too high. So a change in the barrier for electrons between insulators was no better than predicting none.", "caveats": ["By our own rule, a cell is partly crystallised if its cations' strongest Bragg peak is over half a perfect crystal's. Glassy ones have 0.15 to 0.4 of it, and some lie between.", "The hybrid's gaps of these glasses can miss those of real films by about 2 eV either way. Silica's is 9.9 eV against a measured 8.9 (Afanas'ev and Stesmans, 2000), and MgO's barriers on GaN are 2.3 eV for holes and 0.1 for electrons, against a measured 1.2 and 2.8 (Supardan and colleagues, 2019)."], "quench_ps": 13.8, "partly_crystallised": false, "density_g_cm3": 1.811, "optical_permittivity_zz": 2.035, "gap_ev": {"r2scan": 5.948, "hse06": 6.965, "dielectric_dependent_pbe0": 10.117, "dielectric_dependent_pbe0_with_vibrations": 9.376}, "cations": {"B": {"anions_around": 3.031, "median_bond_angstrom": 1.364}, "Si": {"anions_around": 4.0, "median_bond_angstrom": 1.616}}, "largest_force_left_ev_angstrom": 0.038, "structure_from_learned_potential": {"lattice_angstrom": [[12.022, 0.0, 0.0], [0.0, 12.022, 0.0], [0.0, 0.0, 12.022]], "sites_fractional": [["B", 0.0123, 0.1738, 0.8527], ["O", 0.5903, 0.8301, 0.7584], ["O", 0.0741, 0.4017, 0.4528], ["O", 0.0317, 0.0695, 0.5454], ["Si", 0.6794, 0.137, 0.8048], ["B", 0.369, 0.8313, 0.8885], ["O", 0.2, 0.5682, 0.5564], ["Si", 0.0509, 0.3844, 0.7845], ["B", 0.5138, 0.5899, 0.3011], ["B", 0.8768, 0.6826, 0.3087], ["Si", 0.7391, 0.8429, 0.0813], ["O", 0.5909, 0.5353, 0.5917], ["O", 0.2085, 0.0772, 0.9995], ["O", 0.2797, 0.5951, 0.3827], ["O", 0.5862, 0.1379, 0.7087], ["B", 0.3724, 0.3517, 0.6011], ["B", 0.7701, 0.0118, 0.4464], ["O", 0.7338, 0.259, 0.8165], ["B", 0.6949, 0.677, 0.2286], ["Si", 0.1526, 0.3551, 0.5498], ["O", 0.0335, 0.5756, 0.0739], ["Si", 0.0824, 0.0555, 0.037], ["O", 0.3811, 0.987, 0.1018], ["O", 0.9177, 0.6369, 0.2138], ["O", 0.339, 0.9402, 0.8932], ["O", 0.9172, 0.2344, 0.575], ["O", 0.8683, 0.883, 0.0762], ["O", 0.0292, 0.4768, 0.2461], ["O", 0.684, 0.9263, 0.1714], ["O", 0.6788, 0.8502, 0.9614], ["O", 0.7726, 0.0438, 0.774], ["O", 0.5162, 0.5361, 0.773], ["O", 0.4067, 0.2549, 0.6477], ["B", 0.1874, 0.5466, 0.6651], ["O", 0.6758, 0.0662, 0.4784], ["O", 0.2042, 0.4411, 0.0576], ["O", 0.1402, 0.433, 0.677], ["O", 0.2037, 0.6301, 0.9476], ["O", 0.8504, 0.9993, 0.5248], ["B", 0.8071, 0.7732, 0.6411], ["Si", 0.5925, 0.781, 0.8839], ["O", 0.3473, 0.6956, 0.544], ["O", 0.6587, 0.0975, 0.2575], ["Si", 0.1263, 0.5276, 0.9907], ["B", 0.8846, 0.0376, 0.7729], ["B", 0.9932, 0.5622, 0.179], ["O", 0.2991, 0.7598, 0.8324], ["B", 0.901, 0.8351, 0.8128], ["B", 0.3174, 0.5318, 0.2957], ["Si", 0.1049, 0.1996, 0.2408], ["O", 0.8663, 0.4165, 0.379], ["O", 0.9372, 0.3816, 0.7152], ["O", 0.5111, 0.7965, 0.5807], ["O", 0.4409, 0.0381, 0.5916], ["B", 0.5915, 0.5288, 0.4778], ["O", 0.7841, 0.349, 0.0149], ["O", 0.5436, 0.1735, 0.1178], ["B", 0.2511, 0.0749, 0.3596], ["B", 0.5567, 0.1102, 0.2085], ["O", 0.0511, 0.9253, 0.0208], ["O", 0.6827, 0.4679, 0.8544], ["O", 0.7301, 0.2478, 0.4191], ["O", 0.938, 0.7996, 0.9136], ["B", 0.6009, 0.8042, 0.6488], ["B", 0.9449, 0.7887, 0.4768], ["O", 0.3032, 0.0699, 0.4589], ["B", 0.963, 0.9845, 0.5162], ["B", 0.2795, 0.6232, 0.4918], ["O", 0.7245, 0.7184, 0.1276], ["O", 0.8295, 0.7715, 0.7529], ["O", 0.2832, 0.3535, 0.5276], ["O", 0.2073, 0.6087, 0.7523], ["Si", 0.4959, 0.1593, 0.6138], ["O", 0.6302, 0.6528, 0.8848], ["Si", 0.3356, 0.0381, 0.9853], ["O", 0.6204, 0.1001, 0.9209], ["B", 0.6113, 0.5519, 0.838], ["B", 0.8829, 0.3308, 0.6281], ["O", 0.0657, 0.4746, 0.8806], ["Si", 0.7615, 0.3741, 0.4522], ["O", 0.0055, 0.8862, 0.4798], ["O", 0.1123, 0.2368, 0.5961], ["O", 0.6611, 0.4579, 0.4239], ["B", 0.0164, 0.1774, 0.5758], ["O", 0.5943, 0.6265, 0.2327], ["B", 0.214, 0.3935, 0.1608], ["B", 0.6541, 0.1763, 0.4641], ["O", 0.4683, 0.0609, 0.2622], ["B", 0.2389, 0.6669, 0.8468], ["O", 0.4086, 0.1457, 0.9502], ["B", 0.4055, 0.7936, 0.5432], ["O", 0.4155, 0.4532, 0.625], ["O", 0.9502, 0.7254, 0.3832], ["O", 0.0039, 0.1275, 0.9548], ["O", 0.7633, 0.688, 0.3203], ["B", 0.954, 0.8688, 0.0038], ["O", 0.7813, 0.9684, 0.3413], ["O", 0.521, 0.5915, 0.4156], ["B", 0.3679, 0.9968, 0.5159], ["O", 0.951, 0.1321, 0.7672], ["O", 0.9377, 0.9378, 0.7749], ["O", 0.1839, 0.2843, 0.172], ["O", 0.0619, 0.1001, 0.1622], ["Si", 0.9922, 0.3914, 0.3432], ["O", 0.1691, 0.1519, 0.3495], ["O", 0.2788, 0.0121, 0.2677], ["O", 0.0011, 0.2674, 0.2934], ["B", 0.7099, 0.997, 0.2561], ["O", 0.0806, 0.2643, 0.8337], ["O", 0.3527, 0.8851, 0.5014], ["B", 0.5094, 0.5065, 0.6651], ["O", 0.794, 0.3841, 0.5835], ["O", 0.8922, 0.7521, 0.5695], ["O", 0.7025, 0.7861, 0.5994], ["Si", 0.6981, 0.3484, 0.9174], ["O", 0.567, 0.3088, 0.9478], ["Si", 0.5343, 0.1843, 0.9845], ["B", 0.3761, 0.0198, 0.21], ["O", 0.4199, 0.5505, 0.251], ["O", 0.5549, 0.215, 0.5044], ["O", 0.4668, 0.7941, 0.9316], ["O", 0.2538, 0.4493, 0.2516]]}, "structure_after_r2scan": {"lattice_angstrom": [[13.137, -0.843, -0.339], [-0.843, 11.87, -0.148], [-0.339, -0.148, 11.561]], "sites_fractional": [["B", 0.0056, 0.1803, 0.8657], ["O", 0.6045, 0.8436, 0.7506], ["O", 0.0959, 0.3975, 0.4553], ["O", 0.0222, 0.0504, 0.5385], ["Si", 0.6508, 0.2004, 0.849], ["B", 0.383, 0.8613, 0.8843], ["O", 0.2417, 0.559, 0.5637], ["Si", 0.0806, 0.3807, 0.7809], ["B", 0.5322, 0.5506, 0.261], ["B", 0.868, 0.6322, 0.2627], ["Si", 0.7325, 0.8107, 0.0771], ["O", 0.6197, 0.496, 0.5624], ["O", 0.1944, 0.0527, 0.0011], ["O", 0.3352, 0.6048, 0.3951], ["O", 0.5897, 0.214, 0.7262], ["B", 0.3916, 0.371, 0.568], ["B", 0.7634, 0.9956, 0.4654], ["O", 0.6931, 0.3234, 0.9085], ["B", 0.6978, 0.5848, 0.1452], ["Si", 0.172, 0.3438, 0.5448], ["O", 0.0749, 0.5811, 0.0768], ["Si", 0.0787, 0.0393, 0.0403], ["O", 0.3455, 0.9655, 0.1181], ["O", 0.9311, 0.5978, 0.1805], ["O", 0.3202, 0.9419, 0.8958], ["O", 0.9415, 0.2188, 0.5683], ["O", 0.8534, 0.8695, 0.0856], ["O", 0.0512, 0.4752, 0.2464], ["O", 0.6791, 0.86, 0.1868], ["O", 0.6785, 0.8608, 0.9624], ["O", 0.7374, 0.1207, 0.826], ["O", 0.5537, 0.5857, 0.7188], ["O", 0.4427, 0.2851, 0.5981], ["B", 0.2352, 0.5303, 0.6742], ["O", 0.6883, 0.0556, 0.5017], ["O", 0.2252, 0.4553, 0.0657], ["O", 0.1729, 0.418, 0.6799], ["O", 0.2348, 0.649, 0.9547], ["O", 0.8454, 0.9885, 0.5404], ["B", 0.7724, 0.779, 0.5987], ["Si", 0.5783, 0.814, 0.8815], ["O", 0.3594, 0.7227, 0.564], ["O", 0.6268, 0.0253, 0.2686], ["Si", 0.1591, 0.5396, 0.9972], ["B", 0.83, 0.0882, 0.8101], ["B", 0.0173, 0.5523, 0.1703], ["O", 0.3438, 0.7599, 0.8293], ["B", 0.8485, 0.8656, 0.7986], ["B", 0.3431, 0.5324, 0.3027], ["Si", 0.119, 0.1982, 0.2453], ["O", 0.8991, 0.3919, 0.3708], ["O", 0.9784, 0.3828, 0.7012], ["O", 0.5112, 0.852, 0.5709], ["O", 0.455, 0.0688, 0.6001], ["B", 0.6318, 0.4852, 0.4446], ["O", 0.7058, 0.4768, 0.0829], ["O", 0.5324, 0.1418, 0.1574], ["B", 0.2561, 0.0948, 0.3757], ["B", 0.5361, 0.0581, 0.2341], ["O", 0.0227, 0.9114, 0.0237], ["O", 0.5786, 0.4865, 0.8899], ["O", 0.7504, 0.2225, 0.4049], ["O", 0.8906, 0.8209, 0.8937], ["B", 0.5961, 0.8303, 0.6341], ["B", 0.8959, 0.7649, 0.4419], ["O", 0.3105, 0.0944, 0.4782], ["B", 0.9412, 0.9659, 0.5134], ["B", 0.315, 0.6292, 0.5049], ["O", 0.7219, 0.6774, 0.066], ["O", 0.8224, 0.7947, 0.7047], ["O", 0.291, 0.3499, 0.5245], ["O", 0.2739, 0.5754, 0.7743], ["Si", 0.5215, 0.1936, 0.6074], ["O", 0.548, 0.6793, 0.8968], ["Si", 0.3112, 0.0291, 0.0026], ["O", 0.5722, 0.1343, 0.9358], ["B", 0.5619, 0.5828, 0.8375], ["B", 0.918, 0.3184, 0.6172], ["O", 0.1004, 0.4776, 0.8791], ["Si", 0.796, 0.3537, 0.4386], ["O", 0.9603, 0.8665, 0.4667], ["O", 0.1222, 0.2221, 0.5858], ["O", 0.7118, 0.4348, 0.409], ["B", 0.0257, 0.1626, 0.565], ["O", 0.5911, 0.5826, 0.1761], ["B", 0.2256, 0.3983, 0.1673], ["B", 0.6771, 0.1618, 0.4671], ["O", 0.4492, 0.0155, 0.289], ["B", 0.2842, 0.6649, 0.8549], ["O", 0.3849, 0.149, 0.9966], ["B", 0.4095, 0.8288, 0.5489], ["O", 0.4367, 0.4804, 0.5846], ["O", 0.9199, 0.6994, 0.3527], ["O", 0.0147, 0.1176, 0.9597], ["O", 0.7665, 0.608, 0.2502], ["B", 0.9214, 0.8674, 0.0018], ["O", 0.7605, 0.9423, 0.3597], ["O", 0.5604, 0.5224, 0.3727], ["B", 0.3737, 0.024, 0.5279], ["O", 0.914, 0.1719, 0.8039], ["O", 0.8426, 0.9789, 0.7948], ["O", 0.1855, 0.2859, 0.164], ["O", 0.0753, 0.0843, 0.1724], ["Si", 0.0151, 0.3824, 0.3404], ["O", 0.1865, 0.1701, 0.361], ["O", 0.2694, 0.0274, 0.2814], ["O", 0.0231, 0.2565, 0.2891], ["B", 0.6875, 0.9416, 0.2702], ["O", 0.0868, 0.2583, 0.8342], ["O", 0.3507, 0.9093, 0.5119], ["B", 0.5386, 0.5188, 0.6217], ["O", 0.8327, 0.3603, 0.5762], ["O", 0.8174, 0.7306, 0.5097], ["O", 0.6745, 0.8013, 0.5722], ["Si", 0.6314, 0.4097, 0.9845], ["O", 0.5346, 0.325, 0.0343], ["Si", 0.5061, 0.1891, 0.0313], ["B", 0.3547, 0.0019, 0.2313], ["O", 0.4264, 0.5428, 0.2394], ["O", 0.5945, 0.2116, 0.4988], ["O", 0.4837, 0.8801, 0.9189], ["O", 0.2629, 0.4494, 0.2706]]}, "run_times": ["r²SCAN and HSE06 on the channel's crystal in our DFT code (4 atoms): 11 s on 16 vCPUs (Intel Xeon).", "melt, quench and vibrations of the glass with PET-MAD, 6 runs (122 atoms): 3,796 to 4,009 s each on 4 vCPUs (AMD EPYC).", "r²SCAN relaxation of the glass in our DFT code, 6 runs (122 atoms): 417 to 1,192 s each on 16 vCPUs (AMD EPYC, Intel Xeon).", "levels of the glass in our DFT code, once with HSE06 and twice with dielectric-dependent PBE0, 6 runs (122 atoms): 204 to 392 s each on 16 vCPUs (AMD EPYC).", "melt and quench of the insulator on the channel with PET-MAD, 10 runs (307 atoms): 1,532 to 2,630 s each on 16 vCPUs (AMD EPYC).", "r²SCAN relaxation of the stack in our DFT code, 10 runs (397 atoms): 406 to 893 s each on 16 vCPUs (AMD EPYC, Intel Xeon)."]}